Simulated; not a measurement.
{"formula": "Yb2Si2O7", "space_group": "C2/m", "property": "altermagnetism and spin splitting", "method": {"name": "r²SCAN", "program": "dft", "known_error": "Its classing of a given order agreed with a second analysis for all 137 antiferromagnets in our tests, so it is as sure as the calculated order and structure."}, "notes": ["These values belong to the calculated collinear order, which may well not be the real one, and another order would have others.", "In the calculated order, spins are opposed in all of the Yb–Yb pairs at 3.42 Å and in none at 3.55 Å. The real crystal's pattern can be another.", "The values leave out spin–orbit coupling.", "The remaining notes are on the crystal's structure and ground state.", "r²SCAN binds trivalent Yb too weakly, by about 0.6 eV for each Yb atom beyond its usual error, and divalent YbCl₂ by 0.4, in our tests against measurement. It also puts Yb's filled 4f levels too high, which narrows the gap of a compound of divalent Yb or closes it.", "Beside the open 4f shell of trivalent Ce, Eu or Yb, the gap in r²SCAN usually opens at the 4f levels, and was 4 to 8 times too narrow in our tests on five oxides.", "With spin–orbit coupling a gap in r²SCAN is usually too narrow, so it needn't be nearer the real one than the gap without.", "r²SCAN can choose the wrong magnetic order, or give one to a crystal that really has none."], "caution": "The crystal's structure or ground state is in some doubt; see the notes after the results.", "values": {"is_altermagnet": false, "largest_spin_moment_within_a_sphere_μB": 0.95}, "structure": {"cell": {"a": 6.79, "b": 8.922, "c": 4.702, "beta": 102.25}, "sites": [["Yb", "4g", 0, 0.3084, 0], ["Si", "4i", 0.2182, 0, 0.4094], ["O", "2c", 0, 0, 0.5], ["O", "4i", 0.3836, 0, 0.7147], ["O", "8j", 0.2347, 0.1504, 0.2183]], "relaxed_in": "r²SCAN", "starting_structure": "a measured one from the Crystallography Open Database"}, "ground_state": {"method": "r²SCAN", "program": "dft", "energy_above_hull_meV_per_atom": 0, "magnetic_order": "antiferromagnetic", "kind_of_order_is_decided_in_this_method": false}, "notes_on_the_results": {"notes": ["It isn't an altermagnet, since a translation takes one spin's atoms to the other's, which makes the two spins' bands the same at every k-point. None of the orders that were searched is one.", "The remaining notes are on the crystal's structure and ground state.", "The magnetic order is undecided, since the states that were compared may fill their orbitals differently."]}}